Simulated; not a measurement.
{"formula": "Sb2TeSe2", "space_group": "R3m", "property": "refractive index and optical absorption", "method": {"name": "r²SCAN+rVV10 by independent particles, moved to HSE06's gap, without excitons, local fields, phonons or spin–orbit coupling", "program": "dft", "known_error": "In our test on PbTe, whose gap spin–orbit coupling nearly closes, this method falsely made it a solar cell of 28% efficiency."}, "notes": ["Local fields would lower the index and the absorption most for light polarised perpendicular to its layers. In our tests on four layered semiconductors, that index less the one within the layers was 0.2 to 0.6 too high, so a large birefringence may be half the real one, and a small one many times too small or of the wrong sign.", "Coordinates of k are in the reciprocal axes of the conventional cell.", "The remaining notes are on the crystal's structure and ground state.", "The ground state's two gaps alone don't show whether spin–orbit coupling has inverted the bands.", "Without spin–orbit coupling, a narrow gap in r²SCAN+rVV10 of a compound of Sb, Te, Hg or Tl can be too wide as well as too narrow.", "With spin–orbit coupling a gap in r²SCAN+rVV10 is usually too narrow, unless the bands are inverted, so it needn't be nearer the real one than the gap without."], "caution": "Some of these results are doubtful; see the notes after them.", "values": {"refractive_index_at_long_wavelengths": 5.26, "electronic_permittivity": 27.7, "refractive_index_at_589_nm": 5.41, "refractive_index_at_589_nm_by_polarisation": {"across c": 5.12, "along c": 6.34}, "birefringence_at_long_wavelengths": 0.54, "birefringence_at_589_nm": 1.214, "abbe_number": null, "onset_of_direct_absorption_at_1_per_μm_eV": 0.65, "onset_above_band_gap_eV": 0.01, "onset_of_direct_absorption_at_10_per_μm_eV": 1.12, "direct_absorption_at_589_nm_per_μm": 73, "efficiency_of_an_ideal_solar_cell_0.5_μm_thick_by_direct_absorption_percent": 20.5}, "structure": {"cell": {"a": 4.116, "c": 29.681}, "sites": [["Sb", "3a", 0, 0, 0], ["Sb", "3a", 0, 0, 0.2097], ["Te", "3a", 0, 0, 0.3928], ["Se", "3a", 0, 0, 0.6041], ["Se", "3a", 0, 0, 0.8258]], "relaxed_in": "r²SCAN+rVV10", "starting_structure": "a calculated one from the Materials Project"}, "ground_state": {"method": "r²SCAN+rVV10", "program": "dft", "energy_above_hull_meV_per_atom": 9, "magnetic_order": "none"}, "notes_on_the_results": {"notes": ["Spin–orbit coupling takes much of HSE06's gap, so this spectrum, which lacks it, may be far from the real one.", "Every transition is moved up by 0.09 eV, which makes the least direct gap 0.64 eV, as in HSE06. That is also its band gap.", "The transition across r²SCAN+rVV10's least direct gap, at a point near k = (0.02, 0.01, 0), is allowed: its Kane energy 2|p|²/m is 1.3 eV, as a mean over polarisations (1.0 across c and 1.8 along c).", "The polarisations' onsets lie close together: their spread, from where one reaches 1 per μm to where all do, is 0.01 eV.", "Up to 8 eV, the mean ε₂, smoothed, has a peak of 45 at 2.5 eV.", "Light of 589 nm lies above the direct gap, so the index there is the real part of a complex one, which we haven't tested and which can change fast with the wavelength. The mean index doesn't rise from 656 nm to 486, where it is 6.02 and 4.72, so it has no Abbe number.", "Sunlight (AM1.5G) offers 61.1 mA/cm² above the band gap of 0.64 eV, of which a film 500 nm thick on a mirror, with no reflection at its front, absorbs 60.4. With only the radiative loss of a perfect absorber with that gap, a film's efficiency would be 20.5%.", "Spin–orbit coupling, which is left out, narrows the least direct gap by 0.31 eV, and may move the onsets by as much. A solar cell's efficiency could be far from this one.", "Spin–orbit coupling may invert these bands, which would make this spectrum's edge false.", "The onsets share the error of HSE06's gap. In our tests on 27 semiconductors to which it gave under 1 eV, HSE06 missed the measured gap by 0.2 eV on average.", "The remaining notes are on the crystal's structure and ground state.", "Learned potentials relaxed some other structures of this formula and put them higher, and DFT didn't calculate them, so one may still be lower."]}, "run_times": {"this_property": ["HSE06 single point with band energies (5 atoms, 121 k-points, bands at 7 k-points): 1.9 min on 16 vCPUs (AMD EPYC).", "r²SCAN+rVV10 single point with independent-particle optics, 2 runs (5 atoms, 338 k-points): 26 s (1 k-point for the optics, 9 empty bands) and 36 min (27 empty bands) on 4 vCPUs.", "Together these used 2.9 vCPU-hours."]}}